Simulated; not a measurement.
{"formula": "ZnNi(CN)4", "space_group": "P4_2/mcm", "property": "surface energy and band edges", "of": {"face": "(1 1 0)", "terminations": ["ZnNiC2N2, with C at 1.30 Å beneath it as cut", "C, with N at 0.26 Å beneath it as cut"]}, "method": {"name": "r²SCAN on a slab", "program": "dft"}, "notes": ["The cut breaks 2.1 Ni–C (1.83 Å) and 2.1 Zn–N (1.95 Å) bonds per nm², for the two new faces together.", "The slab's two sides differ, so its energy and stress are their means, and any pair of numbers is in the order of the terminations.", "The slab is bare and stoichiometric. A learned potential (PET-OMat) chose its cut.", "The remaining notes are on the crystal's structure and ground state.", "The gap in r²SCAN is typically 20 to 30% too narrow, by our tests."], "caution": "Some of these results are doubtful; see the notes after them.", "structure": {"cell": {"a": 5.231, "c": 12.982}, "sites": [["Zn", "2b", 0, 0, 0.25], ["Ni", "2c", 0.5, 0.5, 0], ["C", "8o", 0.3242, 0.3242, 0.0989], ["N", "8o", 0.2108, 0.2108, 0.1603]], "relaxed_in": "r²SCAN", "starting_structure": "a calculated one from the Open Quantum Materials Database", "slab": {"atoms": 100, "thickness_A": 18.5, "surface_cell": {"a": 7.4, "b": 12.98, "gamma": 90.0}}}, "values": {"mean_surface_energy_J_per_m2": null, "ionisation_energy_eV": null, "electron_affinity_eV": null}, "ground_state": {"method": "r²SCAN", "program": "dft", "energy_above_hull_meV_per_atom": 239, "magnetic_order": "none"}, "notes_on_the_results": {"notes": ["As cut, the slab has an electric field inside, from a polar cut or from charge that passes between its sides, and it wasn't relaxed. Another termination of this face needn't have one. Such a field tilts a slab's levels, and makes its energy depend on its thickness. So its figures are unreliable, and none is given as a value."], "on_the_method": {"known_error": "None applies, since it gives no value."}}, "run_times": {"this_property": ["The learned potential PET-OMat, first guess at the structure, which DFT may not use (20 atoms): 9 s on 4 vCPUs (Intel Xeon).", "The learned potential PET-OMat, screening and relaxations of candidate slabs, 5 runs: from 3.0 min (at most 128 atoms, 1 face) to 15 min (at most 128 atoms, 12 faces) on 16 vCPUs (Intel Xeon), summing to 42 min.", "r²SCAN relaxation in a fixed cell, 7 runs (cell with vacuum): from 25 s (60 atoms, 4 k-points, 5 steps) to 11 min (200 atoms, 9 k-points, 9 steps) on 16 vCPUs (Intel Xeon), summing to 25 min.", "r²SCAN single point, 20 runs: from 20 s (120 atoms, 4 k-points, cell with vacuum) to 8.8 min (100 atoms, 40 k-points, cell with vacuum) on 16 vCPUs, summing to 53 min.", "r²SCAN single point, 4 runs: from 13 s (20 atoms, 42 k-points) to 45 s (20 atoms, 48 k-points) on 4 vCPUs (Intel Xeon), summing to 1.9 min.", "r²SCAN single point with band energies, 3 runs (cell with vacuum): from 2.0 min (120 atoms, 4 k-points, bands at 10 k-points) to 20 min (200 atoms, 16 k-points, bands at 14 k-points) on 16 vCPUs (Intel Xeon), summing to 25 min.", "r²SCAN single point with band energies, 2 runs (20 atoms, bands at 1 k-point): 8 s (16 k-points) and 21 s (18 k-points) on 4 vCPUs (Intel Xeon).", "HSE06 single point with band energies (20 atoms, 16 k-points, bands at 2 k-points): 19 s on 16 vCPUs (Intel Xeon).", "HSE06 single point, 3 runs (cell with vacuum): from 2.0 min (60 atoms, 3 k-points) to 20 min (120 atoms, 4 k-points) on 16 vCPUs (Intel Xeon), summing to 25 min.", "Together these used 45 vCPU-hours.", "These runs were for 7 cuts of its faces together."]}}